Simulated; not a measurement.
{"formula": "Mg5In", "space_group": "P-62m", "property": "optical response and colour of a metal", "method": {"name": "r²SCAN", "program": "dft", "known_error": "In our tests on 21 metals, its reflectance near 633 nm missed the measured one by 4 percentage points in the median, but by 19 to 28 in copper, TiN and AuAl₂, and in an earlier test by 38 in VN."}, "notes": ["The spectrum is that of independent particles, without local fields or spin–orbit coupling. The free electrons' damping isn't calculated, but taken as 0.1 eV. The transitions between bands are smeared by 0.1 eV, and their lifetimes, which would smooth peaks and dips, are left out.", "A reflectance is a flat surface's at normal incidence, and the colour is that of its mirror reflection in daylight. They and ε are means over polarisations. The film is free-standing and has that mean ε, and the sunlight is AM1.5G. The sphere is far smaller than the wavelength, and a value for a range is a mean over photon energy.", "The lowest plasmon is taken as the first energy at which ε₁ rises through zero with an ε₂ under 2, or under 5 if that zero is sharp. The strongest peak of energy loss can lie far higher. Over 8 eV ε₁ often grazes zero, so the plasmon can be many eV wide, and another zero could have counted. Its energy hasn't been tested against measurement."], "structure": {"cell": {"a": 5.503, "c": 5.141}, "sites": [["Mg", "2c", "1/3", "2/3", 0], ["Mg", "3g", 0.3316, 0, 0.5], ["In", "1a", 0, 0, 0]], "relaxed_in": "r²SCAN", "starting_structure": "a calculated one from the Open Quantum Materials Database"}, "values": {"unscreened_plasma_energy_of_free_electrons_eV": 7.06, "least_unscreened_plasma_energy_over_polarisations_eV": 6.85, "polarisation_of_plasmon_and_onset": "none, as they are those of the mean ε", "lowest_plasmon_eV": 11.18, "interband_onset_eV": null, "reflectance_percent": {"450 nm": 89, "550 nm": 89, "633 nm": 89, "650 nm": 89}, "permittivity_at_633_nm": {"ε1": -34, "ε2": 13}, "interband_ε2": {"0.5 eV": 223, "0.75 eV": 97, "1 eV": 55, "1.25 eV": 43, "1.5 eV": 29, "2 eV": 12, "3 eV": 3.3, "5 eV": 0.6}, "plasmonic_quality_−ε1/ε2_at_633_nm": 2.6, "colour_CIELAB": {"L*": 96, "a*": 0, "b*": 0, "C*": 0}, "sunlight_absorbed_by_an_opaque_piece_percent": 12, "daylight_through_a_10_nm_film_percent": 20, "width_of_hyperbolic_range_eV": 0.0, "absorption_of_a_small_sphere_in_water_um2_per_um3": {"400 to 700 nm": 4.8, "700 to 1350 nm": 1.3}, "mean_interband_ε2_from_800_to_2500_nm": 79}, "ground_state": {"method": "r²SCAN", "program": "dft", "energy_above_hull_meV_per_atom": 17, "magnetic_order": "none"}, "notes_on_the_results": {"notes": ["The free electrons' plasma energy is 7.06 eV (7.2 across c and 6.8 along c). With the transitions between bands, the lowest plasmon lies at 11.18 eV, where the mean ε₁ rises through zero and ε₂, with the free electrons' part, is 0.08.", "Up to 8 eV, the mean ε₂ of the transitions between bands has a local peak of 225 at 0.5 eV. It is already over 1 at 0.3 eV, the lowest energy that is looked at, so no onset is given. But it falls under 1 higher up. Counting only energies below 5 eV, it stays there longest from 4.32 eV, and that stretch lasts up to 20 eV, as far as is looked. A clear window, in which it stays under 1 just above the plasmon, is looked for only where the plasmon lies under 5 eV.", "The absorption of a small sphere of it in water has no strong, clear peak between 0.5 and 5 eV, but rises to 232 μm² per μm³ by 5 eV. The sphere's plasmon needs ε₁ near −3.5 and a small ε₂."]}, "run_times": {"this_property": ["r²SCAN single point with independent-particle optics (6 atoms, 576 k-points, 73 bands, k·p interpolation between the k-points): 1.8 min on 4 vCPUs (Intel Xeon)."]}}